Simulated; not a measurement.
{"formula": "Fe2P", "space_group": "Pnma", "property": "relaxed structure and formation energy", "method": {"name": "r²SCAN", "program": "dft", "known_error": "On magnetic metals in our tests, it missed measured formation enthalpies by 0.08 eV per atom and volumes by 2% on average. Its competing phases and elements may have used any of our builds. Put on one zero, their energies agreed within 0.13 meV per atom in nine of ten, but about one magnetic run in fifty ended in another state."}, "notes": ["A learned potential took the relaxation's first steps, and DFT finished it. No distortion of lower symmetry was looked for, except any that an order of spins or orbitals brings, so the crystal may be unstable against one.", "The hull is built from a list of measured and predicted phases of these elements, in the same method. Most of those were relaxed by a learned potential and then loosely by DFT, which in a few left the potential's cell as it was.", "In our tests the cohesive energies of 22 transition metals missed by 0.4 eV per atom on average, and a compound carries its elements' errors in proportion.", "The states at the Fermi level are averaged over about 0.1 eV.", "A label such as Fe1 counts that element's sites, in the structure's order.", "r²SCAN puts the magnetic metals Cr, Fe and Co too low in energy beside many of their compounds, so one that has been made can seem unstable, most of all where that element is among its competing phases. In our tests, the formation energies of CoSb, Co₂P, Zr₂Co, HfCo₂, FeGe, FeSi and Cr₃Si lay about 0.1 to 0.2 eV per atom above measured ones, but those of Pt's alloys with Cr or Fe (CrPt₃, FePt, FePt₃ and Fe₃Pt) lay about as far below.", "r²SCAN can give a metal moments that are too large, or that the real one lacks, and can choose the wrong order."], "structure": {"cell": {"a": 5.948, "b": 3.422, "c": 6.542}, "sites": [["Fe", "4c", 0.0227, 0.25, 0.1642], ["Fe", "4c", 0.146, 0.25, 0.5665], ["P", "4c", 0.278, 0.25, 0.8739]], "relaxed_in": "r²SCAN", "before_relaxation": {"source": "a calculated one from the Materials Cloud three-dimensional crystals database, as copied in the data set Massive Atomic Diversity", "space_group": "Pnma", "cell": {"a": 5.512, "b": 3.532, "c": 6.436}, "sites": [["Fe", "4c", 0.0287, 0.25, 0.1699], ["Fe", "4c", 0.144, 0.25, 0.5648], ["P", "4c", 0.2546, 0.25, 0.8813]]}}, "values": {"formation_energy_eV_per_atom": -0.319, "energy_above_hull_meV_per_atom": 7, "cohesive_energy_eV_per_atom": 4.56, "band_gap_eV": 0.0, "states_at_fermi_level_per_eV_per_atom": 0.23, "unenhanced_sommerfeld_coefficient_mJ_per_K2_per_mol_of_atoms": 0.54, "density_g_per_cm3": 7.12, "volume_Å3_per_atom": 11.1, "magnetic_order": "ferromagnetic", "kind_of_order_is_decided_in_this_method": true, "net_moment_μB_per_formula_unit": 3.06, "dimensions_of_bonding": 3, "is_polar": false, "nearest_neighbours_Å": {"Fe–P": 2.16}, "neighbours": {"Fe1": "5 P (1 at 2.43 and 4 at 2.49 Å) and 8 Fe at 2.65 to 2.76 Å", "Fe2": "4 P (1 at 2.16, 2 at 2.17 and 1 at 2.22 Å) and 8 Fe at 2.59 to 2.73 Å [FeP₄ tetrahedron, angles 101 to 118°]", "P": "9 Fe at 2.16 to 2.49 Å"}, "lowest_mixture_of_other_formulas": [{"formula": "Fe3P", "space_group": "I-4", "share_of_atoms": 0.667, "formation_energy_eV_per_atom": -0.264, "structure_is_from": "the Materials Project"}, {"formula": "FeP", "space_group": "Pnma", "share_of_atoms": 0.333, "formation_energy_eV_per_atom": -0.45, "structure_is_from": "the Materials Project"}], "energy_above_that_mixture_meV_per_atom": 7}, "measured": ["Measured on Fe2P (P-62m): band gap 0 eV (metallic, no gap).", "Measured: density 6.86 g/cm³ (allabogdanite).", "Measured on Fe2P (P-62m): formation enthalpy -39 kcal/mol, or -0.564 eV/atom (298 K).", "Measured on Fe2P (P-62m): formation enthalpy -161 kJ/mol (298 K).", "Measured on Fe2P (P-62m): formation enthalpy -39 kcal/mol (298 K).", "Measured on Fe2P (P-62m): net moment 0.98 μB/atom (by magnetisation measurements, on a single crystal).", "Measured on Fe2P (hexagonal, P-62m): saturation moment per atom 0.98 μB.", "Measured on Fe2P (hexagonal Fe2P type, P-62m): saturation moment per atom 0.9567 μB (magnetisation).", "Measured on Fe2P (P-62m): volume 10.77 Å³/atom (diffraction).", "Measured on Fe2P (P-62m): volume 11.42 Å³/atom (85 K, diffraction).", "Measured on Fe2P (P-62m): volume 11.46 Å³/atom (diffraction)."], "notes_on_the_results": {"notes": ["Through its 5 P, Fe1 shares edges with 12 Fe, and corners with 16 Fe (Fe–P–Fe 119 to 140°). Through its 4 P, Fe2 shares edges with 8 Fe, and corners with 16 Fe (Fe–P–Fe 104 to 140°).", "The formation energy is relative to ferromagnetic bcc Fe and black P (measured enthalpies usually start from red P or else from white P, which lies higher).", "Another structure of this formula, a measured one (COD 9012615) in space group P-62m, lies 13 meV per atom above the crystal.", "The relaxed crystal is itself among the listed phases, one built by analogy with a form of Co₂P.", "It has no gap, as the valence and conduction bands overlap, by at least 0.40 eV."]}, "run_times": {"relaxation_and_ground_state": ["r²SCAN single point, 2 runs (12 atoms): 8 s (350 k-points, light settings) and 13 s (72 k-points, spin-polarised) on 4 vCPUs (AMD EPYC).", "r²SCAN single point, 18 runs (spin-polarised): from 5 s to 15 s (both of those: 12 atoms, 360 k-points, light settings) on 16 vCPUs (AMD EPYC), summing to 3.4 min.", "r²SCAN relaxation, 5 runs (spin-polarised): from 13 s (12 atoms, 280 k-points, 3 steps) to 45 s (12 atoms, 300 k-points, 9 steps) on 16 vCPUs (AMD EPYC), summing to 2.3 min.", "r²SCAN single point, 11 runs (spin-polarised): from 46 s (12 atoms, 360 k-points, light settings) to 4.8 min (24 atoms, 200 k-points, light settings) on 16 vCPUs (AMD EPYC), summing to 22 min.", "r²SCAN single point with band energies, 5 runs (12 atoms, 660 k-points, spin-polarised): from 10 s (bands at 41 k-points) to 38 s (bands at 445 k-points) on 16 vCPUs (AMD EPYC), summing to 2.1 min.", "Together these used 8.0 vCPU-hours."]}}